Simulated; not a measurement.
{"formula": "K2USb2S6", "space_group": "C2/m", "property": "band gap", "method": {"name": "HSE06, without phonons or spin–orbit coupling", "program": "dft", "known_error": "We have no test on such magnets, and in our tests on four magnetic dioxides of actinides HSE06 missed the measured gap by 0.3 eV on average."}, "notes": ["Whether the gap is direct is judged in the zone of the magnetic cell, which is twice as large as the crystal's primitive cell and folds its bands.", "Spin–orbit coupling, which is left out, splits a partly filled f shell, and may change this gap markedly.", "The remaining notes are on the crystal's structure and ground state.", "A partly filled 5f shell has several states in r²SCAN, and a calculation can end in one that is up to 0.1 eV per atom above the lowest, with another gap and another ranking of the magnetic orders.", "The ground state's moments on uranium are the spins alone, without the orbital moments that spin–orbit coupling brings. The real moments on uranium, and their order, may be quite different, or they may vanish.", "r²SCAN puts the filled 5f levels of uranium too high and the empty ones too low, so the real gap may be much wider than r²SCAN's.", "r²SCAN+rVV10 can choose the wrong magnetic order, or give one to a crystal that really has none."], "values": {"band_gap_eV": 2.25, "gap_type": "indirect", "least_direct_gap_eV": 2.28, "band_gap_with_spin_orbit_eV": null}, "structure": {"cell": {"a": 6.945, "b": 12.086, "c": 7.749, "beta": 107.96}, "sites": [["K", "4g", 0, 0.1691, 0], ["U", "2c", 0, 0, 0.5], ["Sb", "4h", 0, 0.3305, 0.5], ["S", "4i", 0.2527, 0, 0.2993], ["S", "8j", 0.2304, 0.1675, 0.6992]], "relaxed_in": "r²SCAN+rVV10", "starting_structure": "a calculated one from the Alexandria database"}, "ground_state": {"method": "r²SCAN+rVV10", "program": "dft", "energy_above_hull_meV_per_atom": 41, "band_gap_eV": 0.96, "band_gap_with_spin_orbit_eV": 0.68, "magnetic_order": "antiferromagnetic"}, "notes_on_the_results": {"notes": ["HSE06 with spin–orbit coupling isn't set up here for magnets. The change that the coupling makes in r²SCAN+rVV10 would leave a gap of 1.97 eV, but what it does to this partly filled shell there needn't hold in HSE06."]}, "run_times": {"this_property": ["HSE06 single point with band energies, 2 runs (22 atoms, 12 k-points, bands at 6 k-points, spin-polarised): 5.8 to 9.2 min each on 32 vCPUs.", "PBEsol+U single point, with its SCF unconverged (22 atoms, 6 k-points, spin-polarised): 1.9 min on 4 vCPUs (Intel Xeon).", "PBEsol+U single point, 2 runs (22 atoms, 6 k-points, spin-polarised): 32 s to 3.9 min each on 4 vCPUs (Intel Xeon).", "PBEsol+U search for the lowest filling of the orbitals (22 atoms, 6 k-points, spin-polarised, light settings): 7.0 min on 4 vCPUs (Intel Xeon).", "Together these used 8.9 vCPU-hours."]}}